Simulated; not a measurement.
{"formula": "UPtGa5", "space_group": "P4/mmm", "property": "surface energy and work function", "of": {"face": "(0 0 1)", "terminations": ["UGa, with 2 Ga at 2.04 Å beneath it as cut", "2 Ga, with Pt at 1.39 Å beneath it as cut"]}, "method": {"name": "r²SCAN on a slab", "program": "dft", "known_error": "In our r²SCAN tests on four faces of Fe and Ni, work functions were 0.25 to 1.0 eV too low, and Fe's mean surface energy matched measurement; other magnets' are untested."}, "notes": ["The slab was started in the crystal's magnetic order, and no other was tried at the face.", "Its f electrons can settle in other orbitals than the crystal's, which isn't checked directly. In our tests that moved a metal's surface energy by about 0.1 J/m², and made an oxide's far too high.", "The surface stress is rough: in our test on one face of a metal, it went from 0.8 to 1.9 N/m with the mesh and the thickness.", "The moments are sizes, for each element's outermost atoms, however deep those lie. Each is within a sphere whose radius is about 0.4 of its atom's shortest bond, so a change in that bond at the face changes the value by that alone.", "The cut breaks 21.4 Ga–Ga (2.97 Å) and 21.4 U–Ga (2.97 Å) bonds per nm², for the two new faces together.", "The slab's two sides differ, so its energy and stress are their means, and any pair of numbers is in the order of the terminations.", "The slab is bare and stoichiometric. A learned potential (PET-OMat) chose its cut and starting positions, from which r²SCAN relaxed it, with its middle held. A reconstruction may have been missed, and no other thickness was tried.", "The values leave out spin–orbit coupling.", "The remaining notes are on the crystal's structure and ground state.", "A partly filled 5f shell has several states in r²SCAN, and a calculation can end in one that is up to 0.1 eV per atom above the lowest, with another gap and another ranking of the magnetic orders. In our tests, r²SCAN's volumes for metals with moments on uranium ran from 4% too small to 7% too large.", "DFT can miss strong correlation in the 5f bands of uranium, so the real states at the Fermi level may be quite different.", "r²SCAN can give a metal moments that are too large, or that the real one lacks, and can choose the wrong order."], "caution": "Some of these results are doubtful; see the notes after them.", "structure": {"cell": {"a": 4.327, "c": 6.873}, "sites": [["U", "1a", 0, 0, 0], ["Pt", "1b", 0, 0, 0.5], ["Ga", "1c", 0.5, 0.5, 0], ["Ga", "4i", 0, 0.5, 0.297]], "relaxed_in": "r²SCAN", "starting_structure": "a calculated one from the Materials Project", "slab": {"atoms": 28, "thickness_A": 13.7, "surface_cell": {"a": 6.12, "b": 6.12, "gamma": 90.0}}}, "values": {"mean_surface_energy_J_per_m2": 1.23, "work_function_eV": [2.93, 3.76], "mean_tensile_surface_stress_averaged_over_directions_N_per_m": 0.7, "outer_atoms_move_out_from_slab_middle_A": [{"U": -0.01, "Ga": -0.25}, {"Ga": -0.24}], "moment_within_spheres_of_topmost_atoms_μB": [{"U": 2.6}, {"U": 2.19}], "their_moment_within_spheres_in_the_crystal_μB": [{"U": 2.18}, {"U": 2.18}]}, "ground_state": {"method": "r²SCAN", "program": "dft", "energy_above_hull_meV_per_atom": 0, "magnetic_order": "antiferromagnetic"}, "notes_on_the_results": {"notes": ["Those differ slightly, which adds to the error of any difference between the runs, and can by itself fail a check.", "Relaxing forms new Ga–Ga bonds of 2.56 Å in place of severed ones.", "Another cut of this face gives 1.34 J/m².", "The remaining notes are on the crystal's structure and ground state.", "The ground state's moments on uranium are the spins alone, without the orbital moments that spin–orbit coupling brings. The real moments on uranium, and their order, may be quite different, and in many such metals they vanish."]}, "run_times": {"this_property": ["The learned potential PET-OMat, first guess at the structure, which DFT may not use (14 atoms): 9 s on 4 vCPUs (AMD EPYC).", "The learned potential PET-OMat, screening and relaxations of candidate slabs, 3 runs (at most 96 atoms): from 31 s (1 face) to 3.9 min (12 faces) on 16 vCPUs, summing to 5.8 min.", "r²SCAN relaxation in a fixed cell, with its SCF unconverged (70 atoms, 12 k-points, spin-polarised, cell with vacuum): 62 min on 16 vCPUs (Intel Xeon).", "r²SCAN relaxation in a fixed cell (70 atoms, 12 k-points, spin-polarised, cell with vacuum, 7 steps): 4.9 h on 32 vCPUs (Intel Xeon).", "r²SCAN relaxation in a fixed cell, 2 runs (spin-polarised, cell with vacuum, 5 steps): 6.9 min (28 atoms, 36 k-points) and 11 min (42 atoms, 25 k-points) on 16 vCPUs.", "r²SCAN single point (70 atoms, 27 k-points, spin-polarised, cell with vacuum): 73 min on 32 vCPUs (Intel Xeon).", "r²SCAN single point, 2 runs (spin-polarised, cell with vacuum): 4.0 min (28 atoms, 81 k-points) and 18 min (42 atoms, 49 k-points) on 16 vCPUs.", "r²SCAN single point, 4 runs (spin-polarised): from 67 s (28 atoms, 81 k-points, cell with vacuum) to 2.5 min (14 atoms, 810 k-points) on 16 vCPUs, summing to 7.1 min.", "r²SCAN relaxation in a fixed cell (28 atoms, 36 k-points, spin-polarised, cell with vacuum, 6 steps): 59 s on 16 vCPUs (Intel Xeon).", "Together these used 226 vCPU-hours.", "These runs were for 4 cuts of its faces together."]}}